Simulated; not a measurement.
{"formula": "LaNiAu2", "space_group": "Cmcm", "property": "optical response and colour of a metal", "method": {"name": "r²SCAN", "program": "dft", "known_error": "In our tests on 21 metals, its reflectance near 633 nm missed the measured one by 4 percentage points in the median, but by 19 to 28 in copper, TiN and AuAl₂, and in an earlier test by 38 in VN."}, "notes": ["The spectrum is that of independent particles, without local fields or spin–orbit coupling. The free electrons' damping isn't calculated, but taken as 0.1 eV. The transitions between bands are smeared by 0.1 eV, and their lifetimes, which would smooth peaks and dips, are left out.", "A reflectance is a flat surface's at normal incidence, and the colour is that of its mirror reflection in daylight. They and ε are means over polarisations. The film is free-standing and has that mean ε, and the sunlight is AM1.5G. The sphere is far smaller than the wavelength, and a value for a range is a mean over photon energy.", "r²SCAN puts the filled d bands of Au too high, so any transitions from them begin too low, in a true metal by some tenths of an eV. r²SCAN misplaces the f levels of La, so the transitions from or to them are unreliable.", "The lowest plasmon is taken as the first energy at which ε₁ rises through zero with an ε₂ under 2, or under 5 if that zero is sharp. The strongest peak of energy loss can lie far higher. Over 8 eV ε₁ often grazes zero, so the plasmon can be many eV wide, and another zero could have counted. Its energy hasn't been tested against measurement."], "values": {"unscreened_plasma_energy_of_free_electrons_eV": 3.82, "least_unscreened_plasma_energy_over_polarisations_eV": 2.77, "polarisation_of_plasmon_and_onset": "along a", "lowest_plasmon_eV": 10.41, "interband_onset_eV": null, "reflectance_percent": {"450 nm": 45, "550 nm": 53, "633 nm": 55, "650 nm": 54}, "permittivity_at_633_nm": {"ε1": -0.3, "ε2": 19}, "interband_ε2": {"0.5 eV": 51, "0.75 eV": 51, "1 eV": 32, "1.25 eV": 23, "1.5 eV": 19, "2 eV": 19, "3 eV": 12, "5 eV": 7.2}, "plasmonic_quality_−ε1/ε2_at_633_nm": 0.02, "colour_CIELAB": {"L*": 78, "a*": 0, "b*": 7, "C*": 7}, "sunlight_absorbed_by_an_opaque_piece_percent": 43, "daylight_through_a_10_nm_film_percent": 28, "width_of_hyperbolic_range_eV": 0.0, "absorption_of_a_small_sphere_in_water_um2_per_um3": {"400 to 700 nm": 19, "700 to 1350 nm": 6.1}, "mean_interband_ε2_from_800_to_2500_nm": 34}, "structure": {"cell": {"a": 4.227, "b": 9.902, "c": 7.532}, "sites": [["La", "4c", 0, 0.064, 0.25], ["Ni", "4c", 0, 0.7791, 0.25], ["Au", "8f", 0, 0.3537, 0.0563]], "relaxed_in": "r²SCAN", "starting_structure": "a calculated one, made by putting other elements into a structure from the Materials Project or the Crystallography Open Database and relaxing it with the learned potential PET-OMat"}, "ground_state": {"method": "r²SCAN", "program": "dft", "energy_above_hull_meV_per_atom": 45, "magnetic_order": "none"}, "notes_on_the_results": {"notes": ["The free electrons' plasma energy is 3.82 eV (4.3 along a, 2.8 along b and 4.2 along c). The plasmon is given for light polarised along a, where the crystal conducts best. That polarisation's ε₁ first rises through zero at 2.99 eV, but with an ε₂ of 9.6 that is too damped to count as a plasmon. The lowest zero that is sharp, or has little loss, is the plasmon at 10.41 eV.", "For light polarised along a, the ε₂ of the transitions between bands is already over 1 at 0.3 eV, the lowest energy that is looked at, so no onset is given. A clear window, in which it stays under 1 just above the plasmon, is looked for only where the plasmon lies under 5 eV.", "At 633 nm, by axis, ε is −5.2 + 19i along a, 7.2 + 24i along b and −2.9 + 15i along c. Depending on the polarisation, it reflects 59% along a, 53% along b and 53% along c, a contrast of 6 points.", "The absorption of a small sphere of it in water has no strong, clear peak between 0.5 and 5 eV, but rises to 63 μm² per μm³ by 5 eV. The sphere's plasmon needs ε₁ near −3.5 and a small ε₂.", "From 1.20 eV to 2.98 eV, ε₁ is negative for one polarisation and positive for another, and that is the widest of several such stretches. But to count as hyperbolic it has to be larger in size than ε₂ in both, and no such range is 0.05 eV wide. Within that stretch it comes nearest at 1.56 eV, where ε is −5.2 + 21i along a, 7.2 + 18i along b and −7.1 + 18i along c."]}, "run_times": {"this_property": ["r²SCAN single point with independent-particle optics (8 atoms, 400 k-points, 200-point k-mesh for the optics, 150 bands, k·p interpolation between the k-points): 2.1 min on 4 vCPUs (AMD EPYC)."]}}